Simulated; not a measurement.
{"formula": "Tl3YBi2S6", "space_group": "C2/m", "property": "spin–orbit splittings at the band edges", "method": {"name": "r²SCAN with spin–orbit coupling", "program": "dft", "known_error": "In our tests on 11 semiconductors with no atom heavier than tellurium, r²SCAN's split-off energies were typically 5% under the measured ones (in Carrier and Wei, arXiv:cond-mat/0403409), while its gaps are usually too narrow, and its spin splittings have had only one test against measurement (Sakano et al., arXiv:1205.3005)."}, "notes": ["The bands, and so the gap, were made self-consistent with spin–orbit coupling, with no atom moved.", "The crystal has an inversion, which with time reversal keeps every level twofold, so no band's spins are split.", "Coordinates of k are in the reciprocal axes of the conventional cell.", "The remaining notes are on the crystal's structure and ground state.", "Without spin–orbit coupling, the gap in r²SCAN+rVV10 of a compound of Pb, Bi or Po can be far wider than the real one, as it is in PbTe and Bi₂Te₃.", "With spin–orbit coupling a gap in r²SCAN+rVV10 is usually too narrow, so it needn't be nearer the real one than the gap without."], "values": {"r²SCAN_gap_without_the_coupling_eV": 1.24, "r²SCAN_gap_with_the_coupling_eV": 0.89, "valence_top_at": "zone-boundary point k = (0, 0, 0.5)", "conduction_bottom_at": "zone-boundary point k = (0, 1, 0)", "valence_spin_splitting_meV": 0, "valence_spin_splitting_coefficient_α_eV_Å": 0, "conduction_spin_splitting_meV": 0, "conduction_spin_splitting_coefficient_α_eV_Å": 0}, "structure": {"cell": {"a": 7.045, "b": 12.206, "c": 7.747, "beta": 107.63}, "sites": [["Tl", "2a", 0, 0, 0], ["Tl", "4g", 0, 0.3327, 0], ["Y", "2d", 0, 0.5, 0.5], ["Bi", "4h", 0, 0.1665, 0.5], ["S", "4i", 0.2437, 0, 0.7078], ["S", "8j", 0.2315, 0.3372, 0.7071]], "relaxed_in": "r²SCAN+rVV10", "starting_structure": "a calculated one from the Alexandria database"}, "ground_state": {"method": "r²SCAN+rVV10", "program": "dft", "energy_above_hull_meV_per_atom": 0, "magnetic_order": "none"}, "notes_on_the_results": {"notes": ["Without the coupling, neither edge is a threefold level that lies clear of the other bands, so no split-off energy is given."]}, "run_times": {"this_property": ["r²SCAN single point, 2 runs (12 atoms): 4 s (30 k-points) and 8 s (135 k-points) on 4 vCPUs (AMD EPYC).", "r²SCAN single point with band energies (12 atoms, 30 k-points, bands at 77 k-points): 10 s on 16 vCPUs (Intel Xeon).", "r²SCAN single point with band energies (12 atoms, 30 k-points, bands at 48 k-points): 9 s on 4 vCPUs (AMD EPYC).", "r²SCAN+SOC single point with band energies (12 atoms, 30 k-points, with a search for the band edges over many further k-points): 22 s on 16 vCPUs (Intel Xeon).", "Together these used 9.9 vCPU-minutes."]}}